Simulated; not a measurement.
{"formula": "LiNbO3", "space_group": "R3c", "property": "band gap's change with temperature", "method": {"name": "the non-adiabatic theory of Allen, Heine and Cardona, with r²SCAN's electrons and harmonic phonons from displaced atoms in a supercell, and a learned potential's thermal expansion", "program": "VASP 6.6.1, with our DFT code for the Born charges, the electronic permittivity and the expansion's effect on the gap; UPET 0.3.1 for the learned potentials; phonopy 4.13.0 to test the phonons; and our own scripts for the force constants, the longest polar waves, Fröhlich's estimate and the expansion", "known_error": "In our tests on tetrahedral group IV, III–V and II–VI semiconductors, 12 slopes near 300 K were typically 12% off measurement, mostly too gentle, and 15 zero-point shifts 40% off (most against the values in Miglio et al., arXiv:2011.12765), mostly too large in size, but other crystals may err far more: in LiH the method missed nearly all of the gap's measured fall from 0 to 300 K."}, "notes": ["The thermal expansion is by the quasi-harmonic approximation to first order, in the learned potential PET-OMAD, on a structure that the potential relaxed and DFT didn't. Its strains are put on the cell that is given, and DFT gives their effect on the gap.", "Such potentials' expansions are typically 10 to 20% off measurement, and sometimes far more, and they often err on which axis expands more.", "The phonons were calculated in one supercell, of 80 atoms and with one wave vector for its electrons, and interpolated to a mesh of 16×16×16, with a correction for longer polar waves.", "A broadening of the levels by 20 meV leaves the polar phonons' part of the slope unsure by about 20%, and usually too steep.", "The interpolation has the atoms' dipoles but not their quadrupoles, which overstates the piezoelectric coupling to sound, and can steepen the gap's fall by a few hundredths of a meV/K.", "Each shift, and each change of the cell, is from the static crystal, whose atoms are at rest. A band edge's shift is positive upward in energy. The edges' wave vectors are the ground state's, and a real or warm crystal may order its valleys otherwise. Excitons, spin–orbit coupling and the phonons' anharmonicity are left out.", "Fröhlich's binding, αħω, is what the field of the polar phonons alone would give a carrier at its band edge, and is only for comparison. Its mass is the square of the mean of √m over directions and over the edge's bands, a polar phonon's energy from the edge.", "A band edge's k is in the reciprocal vectors of the cell that is given.", "The remaining notes are on the crystal's structure and ground state.", "In a wide-gap oxide of Ti, V, Nb, Ta, Mo or W, the gap in r²SCAN is typically 0 to 15% below the measured edge of absorption, by our tests."], "caution": "Some of these results are doubtful; see the notes after them.", "structure": {"cell": {"a": 5.138, "c": 13.885}, "sites": [["Li", "6a", 0, 0, 0], ["Nb", "6a", 0, 0, 0.218], ["O", "18b", 0.0448, 0.3436, 0.281]], "relaxed_in": "r²SCAN", "starting_structure": "a measured one from the Crystallography Open Database"}, "values": {"slope_at_300_K_meV_per_K": null, "zero_point_shift_meV": null, "shift_at_300_K_meV": null}, "ground_state": {"method": "r²SCAN", "program": "our DFT code", "energy_above_hull_meV_per_atom": 0, "band_gap_eV": 4.0, "magnetic_order": "none"}, "notes_on_the_results": {"notes": ["No value is given.", "In r²SCAN a phonon branch is imaginary or nearly so between the wave vectors that were calculated.", "Either the crystal is close to a distortion or the interpolation fails, and harmonic averages can't be trusted.", "The run's numbers follow all the same, and may be far off.", "At a fixed lattice, zero-point motion moves the valence edge (at a point near k = (0, 0, 0.43)) by +339 meV and the conduction edge (at a point near k = (0.23, 0.38, 1)) by −301, and so the gap by −639.", "At 300 K these are +429, −373 and −802 meV.", "For comparison, the long-range field of polar phonons alone would bind a hole by 327 meV (α = 3.8, with ⟨√m⟩² = 3 electron masses), and an electron by 230 meV (α = 2.7, with ⟨√m⟩² = 1.5 electron masses).", "That is Fröhlich's αħω, with ε∞ = 4.9, ε₀ = 33.0 and a mean polar phonon of 85 meV.", "The phonons' mean energy is 47 meV.", "The atoms' root mean square displacements along one axis at 0 and 300 K are, in pm: Li 8.8 and 11.8; O 5.6 and 8.0; Nb 3.2 and 6.0.", "The expansion changes the volume by +1.22% at 0 K and +1.91% at 300 K, by which temperature it has changed a by +0.94% and c by +0.03%.", "That would move the gap by −11 meV at 0 K and −18 meV at 300 K, with a slope of −0.049 meV/K.", "A second learned potential, PET-MAD, gives its own expansion, likewise of a structure that it relaxed, which moves the gap by −9 meV at 0 K and −15 meV at 300 K, with a slope of −0.040 meV/K.", "In all, the gap lies −651 meV from the static crystal's at 0 K, and −820 meV at 300 K.", "Near 300 K it changes by −1.011 meV/K: −0.963 by vibrations and −0.049 by expansion.", "With the static gap of 4.00 eV in r²SCAN, that leaves 3.18 eV at 300 K.", "None of these shifts is settled.", "Halving that mesh moves the shifts at 0 and 300 K by 4 and 6 meV, and the slope by 0.02 meV/K.", "Another valley lies close to the conduction edge, and may shift differently.", "Some phonons come out imaginary or next to zero from the interpolation, and the imaginary ones are left out.", "In VASP's runs for the vibrations, the gap between the wave vectors of the ground state's edges is 3.99 eV before any shift."]}, "run_times": {"this_property": ["Our DFT code, r²SCAN single point, 8 runs (10 atoms): from 3 s (108 k-points) to 12 s (432 k-points) on 4 vCPUs (AMD EPYC), summing to 51 s.", "Our DFT code, r²SCAN DFPT permittivity and Born charges with their ground state (10 atoms, 108 k-points, 144-point k-mesh for the field's response in a reduced basis): 91 s on 4 vCPUs (AMD EPYC).", "The learned potential PET-OMAD, relaxation, and quasi-harmonic phonons in supercells (10-atom unit cell): 64 s on 4 vCPUs (AMD EPYC).", "Our DFT code, r²SCAN single point with band energies, 14 runs (10 atoms, 108 k-points): from 3 s (bands at 1 k-point) to 10 s (bands at 30 k-points) on 4 vCPUs, summing to 74 s.", "The learned potential PET-MAD, relaxation, and quasi-harmonic phonons in supercells (10-atom unit cell): 99 s on 4 vCPUs (AMD EPYC)."]}}